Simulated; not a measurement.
{"formula": "ScBO3", "space_group": "R-3c", "property": "point defect", "of": {"defect": "F on O's site"}, "method": {"name": "HSE06 supercell at one k-point, with the atoms held where r²SCAN left them after a search in PBEsol, and corrected for its size", "program": "VASP 6.6.1, with our DFT code for the band gap and the permittivities, and pydefect 0.10.1 for the correction", "known_error": "Twenty donors' levels were 0.13 eV from measured ones on average, but the eight deeper than 0.1 eV were 0.3 off and the worst 1.2."}, "notes": ["Charges from +1 to −1 were calculated, in a supercell of 80 atoms whose images lie 9.5 Å apart. There, at one mean-value k-point, away from Γ, VASP relaxed seven defect structures with PBEsol, and then, with r²SCAN, the best at each charge that the defect held. A relaxation stops, often at its first step in the second functional, once it is predicted to gain under 4 meV more in the first or 8 meV in the second, and that gain is counted. One that runs out of steps may have up to 50 meV left. The size correction (after Kumagai and Oba) uses a static permittivity of 12.6 to 13.4 by axis.", "Only the nearest neighbours are listed, so longer bonds may be left out.", "The remaining notes are on the crystal's structure and ground state.", "The gap in r²SCAN is typically 20 to 30% too narrow, by our tests."], "caution": "Some of these results are doubtful; see the notes after them.", "structure": {"cell": {"a": 4.763, "c": 15.302}, "sites": [["Sc", "6b", 0, 0, 0], ["B", "6a", 0, 0, 0.25], ["O", "18e", 0.2893, 0, 0.25]], "relaxed_in": "r²SCAN", "starting_structure": "a measured one from the Crystallography Open Database"}, "values": {"host_band_gap_eV": 6.3, "stable_charges": null, "transition_levels": [{"charges": "+1/-1", "above_valence_band_eV": null, "below_conduction_band_eV": null}]}, "ground_state": {"method": "r²SCAN", "program": "our DFT code", "energy_above_hull_meV_per_atom": 0, "magnetic_order": "none"}, "notes_on_the_results": {"notes": ["VASP then ran HSE06 on three of the defect's structures and on the perfect cell, with the atoms held. Those are the states that were stable in r²SCAN or might become so, and the hybrid hasn't tested any other charge. The valence-band top is the perfect cell's highest level, moved by r²SCAN's step from its k-point to the true top, and the gap of 6.3 eV is HSE06's by our DFT code.", "As the Fermi level rises through the gap, the defect's charge seems to go from +1 to −1. (+1/−1) isn't settled: at a charge of 0, the study in r²SCAN, with self-interaction taken out, traps its electron, and the hybrid binds it less than that study does, and by under 0.6 eV if at all, on a structure from that study. Whatever that state's energy, the charges +1 and −1 cross 5.74 eV above the valence-band top and 0.56 eV below the conduction-band bottom, so the donor level is at least that deep. The charge of −1 may not be stable at all, since the state at a charge of 0 may lie lower.", "Counting from the valence-band top, the study from r²SCAN's energies, in the same gap, has (+1/0) at 5.32 eV; (0/−1) unsettled at 5.86 eV. That study's energy at a charge of 0 isn't plain r²SCAN's, whose self-interaction tends to spread a carrier. The trapped electron's energy is taken from its orbital, as calculated in the same structure without that carrier.", "At a charge of +1, it has 1 B at 1.46 Å and 2 Sc at 2.32 Å, where O had 1 B at 1.38 Å and 2 Sc at 2.13 Å. At a charge of −1, it has 2 Sc at 2.01 Å, where O had 1 B at 1.38 Å and 2 Sc at 2.13 Å (of which 1 B is now 2.61 Å away), and lies 0.4 Å off the site, and one B atom has moved 0.9 Å away from the defect's site.", "With self-interaction taken out, the study in r²SCAN traps an electron 0.98 eV from the conduction-band bottom, at a charge of 0. Methods can differ by half an eV or more on such a carrier, even on one structure.", "These further numbers aren't settled. A state at a charge of 0 isn't counted, since a carrier is bound less than in r²SCAN with its self-interaction taken out. If it is counted, then by HSE06's own states, at +1, 0 and −1, the metastable (+1/0) lies 0.17 eV below the conduction-band bottom.", "HSE06 often makes so wide a gap too narrow, by a few tenths of an eV or, in the widest, by over 2 eV, so levels may lie further from one edge or both than is given, and one just inside the true gap may be missed."]}, "run_times": {"this_property": ["Our DFT code, r²SCAN single point (10 atoms, 108 k-points): 5 s on 4 vCPUs (AMD EPYC).", "Our DFT code, HSE06 single point with band energies (10 atoms, 4×4×4 k-mesh, bands at 1 k-point): 11 s on 16 vCPUs (AMD EPYC).", "Our DFT code, r²SCAN single point with band energies (10 atoms, 196 k-points, bands at 4 k-points): 7 s on 4 vCPUs (AMD EPYC).", "Our DFT code, r²SCAN DFPT Γ-point phonons, permittivity and Born charges with their ground state (10 atoms, 108 k-points, further k-points of its own for the field's response): 11 s on 16 vCPUs (AMD EPYC).", "pydefect, finite-size charge corrections, 11 runs: 2 to 7 s each on 4 vCPUs, summing to 39 s.", "Its runs, timed or not, include those on the perfect crystal, and the semilocal search for the defect's structures."]}}